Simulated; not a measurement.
{"formula": "Ba2PtInO6", "space_group": "R-3m", "property": "lattice thermal conductivity", "of": {"temperature_K": 300}, "method": {"name": "harmonic phonons by finite displacements in r²SCAN", "program": "Our DFT code for the forces and phonopy 4.13 for the interpolation, with our own scripts for the force constants and sums", "known_error": "In our tests of r²SCAN, 11 of 136 crystals with a measured structure had an imaginary mode, and in 7 crystals whose lowest mode was at 20i to 73i cm⁻¹, VASP's lay within 9 cm⁻¹ of it."}, "notes": ["The electrons are smeared by 0.15 eV, which weakens any anomaly that comes from the Fermi surface.", "The k-points can move a metal's low modes far: in our tests a denser mesh raised one by half in one metal, and made a large imaginary one real in another.", "The spectrum is that of this magnetic state, and weak moments that the real metal lacks could hide an instability.", "The values leave out spin–orbit coupling.", "The remaining notes are on the crystal's structure and ground state.", "Without a U, r²SCAN can turn an insulating oxide or halide with moments into a metal.", "The magnetic orders were compared without spin–orbit coupling, which is strong on Pt, and can change which is lowest.", "r²SCAN can give a metal moments that are too large, or that the real one lacks, and can choose the wrong order."], "caution": "Some of these results are doubtful; see the notes after them.", "structure": {"cell": {"a": 5.875, "c": 29.692}, "sites": [["Ba", "6c", 0, 0, 0.1313], ["Ba", "6c", 0, 0, 0.2854], ["Pt", "3a", 0, 0, 0], ["Pt", "3b", 0, 0, 0.5], ["In", "6c", 0, 0, 0.4074], ["O", "18h", 0.156, 0.844, 0.4587], ["O", "18h", 0.1573, 0.8427, 0.0384]], "relaxed_in": "r²SCAN", "starting_structure": "a calculated one from the Alexandria database"}, "values": {"conductivity_W_per_m_K": null}, "ground_state": {"method": "r²SCAN", "program": "our DFT code", "energy_above_hull_meV_per_atom": 35, "magnetic_order": "ferromagnetic"}, "notes_on_the_results": {"notes": ["No conductivity was calculated, since the Boltzmann equation needs every phonon to be real.", "The imaginary modes weren't calculated again with more k-points, although too few can make one where the bands are steep.", "There are imaginary modes at 4 of the 4 wavevectors that were calculated. The lowest calculated mode is 126i cm⁻¹ at Γ. It has 98% of its kinetic energy on O. O moves furthest. So in r²SCAN the crystal would distort at 0 K, but that functional can invent such a mode in a magnetic metal. In our test it gave a stable ferromagnet (hcp Co) a mode of about 250i cm⁻¹ in two codes, where PBEsol has a real one at 266 cm⁻¹.", "The remaining notes are on the crystal's structure and ground state.", "The Pt ions lie on a symmetry axis and, by a rough count from the net moment, may have their d level partly filled. Uniform strains that split it led to no clearly lower state, but no run started from a Jahn–Teller distortion that alternates from ion to ion. So r²SCAN could have missed a gap that needs such a distortion, or an order of the orbitals or charges.", "Spin–orbit coupling takes the ground state's density of states at the Fermi level from 0.48 to 0.33 per eV per atom.", "Spin–orbit coupling takes the ground state's largest spin moment from 0.39 to 0.26 μB."]}, "run_times": {"this_property": ["Our DFT code, r²SCAN single point, 67 runs (spin-polarised): from 12 s (20 atoms, 200 k-points) to 4.9 min (40 atoms, 100 k-points) on 16 vCPUs, summing to 2.7 h.", "phonopy, phonon spectrum and thermal properties from given force constants (20 atoms): 2 s on 4 vCPUs (AMD EPYC).", "phonopy, phonon density of states from given force constants (20 atoms): 2 s on 4 vCPUs (AMD EPYC).", "Together these used 43 vCPU-hours."]}}